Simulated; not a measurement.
{"formula": "Gd2Ti2O7", "space_group": "Cmc2_1", "property": "phonon spectrum", "method": {"name": "harmonic phonons by finite displacements in r²SCAN", "program": "Our DFT code for the forces and phonopy 4.13 for the interpolation, with our own scripts for the force constants and sums", "known_error": "In our tests of r²SCAN, 11 of 136 crystals with a measured structure had an imaginary mode, and in 7 crystals whose lowest mode was at 20i to 73i cm⁻¹, VASP's lay within 9 cm⁻¹ of it."}, "notes": ["The force constants are from frozen waves at 6 distinct wavevectors, on a superlattice that is at least 7 Å across.", "Its magnetic state has less symmetry than its space group, as has any distortion that comes with it, which can split modes, and where it makes two kinds of one named point, the softer is listed.", "The LO–TO splitting is from Born charges and ε∞ found by perturbation theory in our DFT code with PBEsol, on the crystal as relaxed in PBEsol, so the longitudinal modes and the highest frequency are less sure than the rest.", "The optical frequencies at Γ are without the shift of the longitudinal modes.", "The zone's boundary is listed only where a wave doubles the cell.", "The forces are those of its calculated ferrimagnetic order at 0 K.", "The dispersion's lines are in the reciprocal axes of the conventional cell, and run from Γ up to the wave that doubles the primitive cell. A point with * is interpolated, which is least sure for the lowest branches, and can make a real mode imaginary. At ζ = 0 the longitudinal modes have their shift for that direction. On a superlattice under 10 Å across, a low mode with * can be off by half or more, as one was in our test of HfVGe. The moments make some equivalent directions unlike. Each line is only one of those, and its indices don't say which.", "A negative frequency is an imaginary one.", "Wavevectors q are in the reciprocal axes of the conventional cell. After ≡ comes the shortest equivalent one.", "The remaining notes are on the crystal's structure and ground state.", "In a wide-gap oxide of Ti, V, Nb, Ta, Mo or W, the gap in r²SCAN is typically 0 to 15% below the measured edge of absorption, by our tests.", "r²SCAN can choose the wrong magnetic order, or give one to a crystal that really has none."], "caution": "Some of these results are doubtful; see the notes after them.", "values": {"has_imaginary_modes": true, "most_imaginary_frequency_cm-1": -77, "most_imaginary_at": "q = (1/2, 1/2, 0)", "highest_frequency_cm-1": 885, "optical_frequencies_at_gamma_cm-1": [46, 62, 65, 74, 80, 84, 89, 100, 116, 129, 139, 139, 162, 165, 177, 179, 180, 191, 212, 221, 226, 236, 239, 254, 259, 281, 292, 292, 293, 302, 312, 316, 332, 354, 365, 376, 377, 385, 386, 392, 431, 432, 438, 444, 447, 455, 478, 486, 506, 542, 554, 558, 558, 594, 604, 610, 624, 625, 658, 746, 773, 835, 877], "highest_longitudinal_frequency_at_gamma_cm-1": 885, "frequencies_at_zone_boundary_cm-1": {"q = (1/2, 1/2, 0)": [-77, -64, 52, 66, 76, 93, 100, 107, 119, 121, 129, 133, 142, 144, 156, 169, 174, 178, 196, 213, 217, 224, 239, 248, 260, 260, 264, 286, 292, 319, 322, 350, 350, 351, 356, 380, 389, 389, 402, 404, 413, 422, 428, 435, 435, 442, 463, 490, 493, 494, 507, 508, 508, 559, 568, 571, 572, 584, 671, 672, 702, 711, 773, 782, 835, 839], "q = (1/2, 1/2, 1/2)": [-63, -63, 45, 46, 69, 69, 93, 93, 113, 113, 119, 119, 128, 128, 160, 160, 181, 181, 211, 211, 225, 225, 247, 247, 264, 264, 275, 275, 302, 302, 324, 324, 350, 350, 371, 371, 392, 392, 402, 402, 423, 423, 443, 443, 450, 450, 477, 477, 495, 495, 506, 506, 538, 538, 564, 564, 576, 576, 671, 671, 697, 697, 784, 784, 839, 839], "q = (1, 0, 0) ≡ (0, 1, 0)": [29, 37, 39, 42, 69, 69, 84, 85, 85, 86, 95, 98, 135, 141, 162, 169, 171, 175, 182, 189, 196, 212, 221, 234, 234, 243, 252, 259, 289, 289, 291, 293, 306, 311, 311, 335, 359, 360, 385, 386, 386, 390, 396, 433, 438, 441, 442, 463, 464, 488, 507, 514, 543, 554, 559, 594, 610, 611, 611, 626, 632, 676, 772, 773, 877, 879], "q = (0, 0, 1/2)": [56, 56, 71, 71, 74, 74, 94, 94, 109, 109, 131, 131, 135, 135, 144, 144, 175, 175, 185, 185, 199, 199, 235, 235, 237, 237, 259, 259, 282, 282, 292, 292, 310, 310, 338, 338, 363, 363, 376, 376, 390, 390, 403, 403, 434, 434, 453, 453, 459, 459, 531, 531, 557, 557, 567, 567, 603, 603, 630, 630, 665, 665, 758, 758, 867, 867], "q = (1, 0, 1/2) ≡ (0, 1, 1/2)": [60, 60, 70, 70, 73, 73, 95, 95, 107, 107, 129, 129, 131, 131, 162, 162, 175, 175, 176, 176, 197, 197, 235, 235, 239, 239, 254, 254, 282, 282, 297, 297, 310, 310, 341, 341, 361, 361, 369, 369, 390, 390, 414, 414, 434, 434, 448, 448, 460, 460, 528, 528, 557, 557, 569, 569, 603, 603, 636, 636, 658, 658, 758, 758, 868, 868]}, "dispersion_cm-1": {"(ζ, 0, 0)": {"ζ = 0": [0, 0, 0, 46, 62, 71, 74, 80, 84, 89, 100, 116, 129, 139, 146, 162, 171, 177, 179, 180, 191, 212, 222, 226, 236, 239, 254, 259, 281, 292, 292, 298, 312, 316, 332, 354, 365, 373, 376, 377, 385, 386, 428, 431, 432, 444, 447, 455, 478, 486, 506, 517, 542, 554, 558, 574, 594, 604, 624, 625, 658, 745, 746, 773, 835, 877], "ζ = 1/2*": [-77, -64, 52, 67, 75, 94, 99, 107, 119, 120, 132, 132, 142, 144, 153, 171, 175, 175, 201, 211, 216, 220, 244, 246, 255, 264, 265, 288, 289, 317, 327, 342, 351, 356, 357, 379, 387, 389, 404, 404, 411, 424, 428, 431, 438, 442, 463, 490, 493, 494, 507, 507, 508, 560, 568, 572, 572, 584, 671, 672, 702, 711, 773, 781, 835, 839], "ζ = 1": [29, 37, 39, 42, 69, 69, 84, 85, 85, 86, 95, 98, 135, 141, 162, 169, 171, 175, 182, 189, 196, 212, 221, 234, 234, 243, 252, 259, 289, 289, 291, 293, 306, 311, 311, 335, 359, 360, 385, 386, 386, 390, 396, 433, 438, 441, 442, 463, 464, 488, 507, 514, 543, 554, 559, 594, 610, 611, 611, 626, 632, 676, 772, 773, 877, 879]}, "(0, ζ, 0)": {"ζ = 0": [0, 0, 0, 57, 62, 65, 74, 84, 89, 94, 100, 118, 139, 139, 162, 165, 165, 177, 180, 191, 194, 215, 221, 226, 236, 246, 254, 259, 281, 292, 293, 293, 302, 312, 316, 334, 354, 368, 376, 385, 386, 392, 410, 431, 432, 438, 444, 447, 477, 486, 506, 517, 542, 554, 558, 594, 604, 610, 617, 625, 628, 672, 770, 773, 873, 877], "ζ = 1/2*": [17, 21, 38, 48, 56, 68, 79, 85, 88, 92, 99, 107, 137, 141, 162, 167, 168, 178, 179, 190, 195, 213, 221, 229, 236, 244, 253, 259, 284, 291, 292, 293, 304, 312, 314, 334, 356, 364, 381, 385, 386, 391, 403, 433, 437, 438, 442, 453, 472, 487, 506, 516, 542, 554, 558, 594, 607, 610, 615, 626, 630, 674, 771, 773, 875, 878], "ζ = 1": [29, 37, 39, 42, 69, 69, 84, 85, 85, 86, 95, 98, 135, 141, 162, 169, 171, 175, 182, 189, 196, 212, 221, 234, 234, 243, 252, 259, 289, 289, 291, 293, 306, 311, 311, 335, 359, 360, 385, 386, 386, 390, 396, 433, 438, 441, 442, 463, 464, 488, 507, 514, 543, 554, 559, 594, 610, 611, 611, 626, 632, 676, 772, 773, 877, 879]}, "(0, 0, ζ)": {"ζ = 0": [0, 0, 0, 46, 63, 65, 74, 80, 85, 89, 101, 116, 129, 139, 139, 165, 167, 179, 180, 188, 212, 213, 221, 226, 239, 250, 254, 259, 281, 292, 292, 293, 302, 312, 316, 332, 356, 365, 377, 380, 385, 392, 429, 432, 433, 438, 444, 455, 470, 478, 503, 506, 554, 558, 558, 594, 597, 609, 610, 624, 658, 691, 746, 800, 835, 885], "ζ = 1/4*": [32, 52, 63, 69, 77, 77, 78, 84, 87, 91, 108, 128, 135, 136, 137, 166, 166, 177, 180, 181, 205, 213, 224, 233, 238, 251, 254, 258, 284, 287, 288, 300, 305, 312, 320, 343, 355, 358, 376, 384, 387, 392, 415, 418, 432, 437, 442, 450, 468, 473, 513, 529, 555, 558, 559, 580, 597, 608, 617, 634, 654, 689, 741, 783, 850, 880], "ζ = 1/2": [56, 56, 71, 71, 74, 74, 94, 94, 109, 109, 131, 131, 135, 135, 144, 144, 175, 175, 185, 185, 199, 199, 235, 235, 237, 237, 259, 259, 282, 282, 292, 292, 310, 310, 338, 338, 363, 363, 376, 376, 390, 390, 403, 403, 434, 434, 453, 453, 459, 459, 531, 531, 557, 557, 567, 567, 603, 603, 630, 630, 665, 665, 758, 758, 867, 867]}}, "density_of_states": {"bin_width_cm-1": 50, "percent_of_modes": [2, 9, 9, 7, 9, 8, 7, 9, 8, 6, 6, 6, 2, 4, 1, 3, 2, 1], "percent_imaginary": 1.1}, "mean_frequency_cm-1": null, "zero_point_energy_meV_per_atom": null, "vibrational_entropy_J_per_K_mol_atoms": null, "isochoric_heat_capacity_J_per_K_mol_atoms": null}, "structure": {"cell": {"a": 3.755, "b": 25.129, "c": 5.617}, "sites": [["Gd", "4a", 0, 0.0476, 0], ["Gd", "4a", 0, 0.2049, 0.4392], ["Ti", "4a", 0, 0.3374, 0.495], ["Ti", "4a", 0, 0.4346, 0.0245], ["O", "4a", 0, 0.0474, 0.5781], ["O", "4a", 0, 0.149, 0.0568], ["O", "4a", 0, 0.2776, 0.7018], ["O", "4a", 0, 0.2983, 0.2292], ["O", "4a", 0, 0.3731, 0.8814], ["O", "4a", 0, 0.4107, 0.3606], ["O", "4a", 0, 0.4814, 0.7585]], "relaxed_in": "r²SCAN", "starting_structure": "a guess, made by putting other elements into another crystal's structure, and relaxing or resizing it with learned potentials"}, "ground_state": {"method": "r²SCAN", "program": "our DFT code", "energy_above_hull_meV_per_atom": 30, "magnetic_order": "ferrimagnetic", "kind_of_order_is_decided_in_this_method": false}, "notes_on_the_results": {"notes": ["There are imaginary modes at 2 of the 6 wavevectors that were calculated. The lowest calculated mode is 77i cm⁻¹ at q = (1/2, 1/2, 0). It has 73% of its kinetic energy on O and 25% on Gd. O moves furthest. So the crystal would distort at 0 K, unless zero-point motion prevents it. Heat can make such a structure stable, which harmonic phonons can't show.", "The sums over the modes don't count as values, since they need every mode to be real. With every imaginary mode, which is 1.1% of all, taken as a real one of the same size, the sums over the zone give a mean frequency of 351 cm⁻¹, a zero-point energy of 65.3 meV per atom, and at 298 K an entropy of 21.1 and a heat capacity of 19.1 J/(K·mol of atoms). The lowest gap in the spectrum runs from 800 to 832 cm⁻¹.", "The remaining notes are on the crystal's structure and ground state.", "The crystal lies 30 meV per atom above another structure of this formula, one from the Materials Project in space group Fd-3m.", "The magnetic order is undecided, since the lowest states are too close to rank with confidence.", "The gap depends on the order: in r²SCAN and on the same k-points, another state, with opposed spins and no net moment, has a gap that is 0.11 eV wider."]}, "run_times": {"this_property": ["Our DFT code, r²SCAN single point, 353 runs (spin-polarised): from 34 s (22 atoms, 120 k-points) to 2.7 min (44 atoms, 60 k-points) on 16 vCPUs (AMD EPYC), summing to 9.4 h.", "Our DFT code, PBEsol single point (22 atoms, 48 k-points, spin-polarised): 34 s on 4 vCPUs (AMD EPYC).", "Our DFT code, PBEsol single point (22 atoms, 160 k-points, spin-polarised): 24 s on 16 vCPUs (AMD EPYC).", "Our DFT code, PBEsol relaxation (22 atoms, 48 k-points, spin-polarised, 7 steps): 21 s on 16 vCPUs (AMD EPYC).", "Our DFT code, PBEsol single point with band energies, 2 runs (22 atoms, 160 k-points, spin-polarised): 28 s (bands at 24 k-points) and 43 s (bands at 88 k-points) on 16 vCPUs (AMD EPYC).", "Our DFT code, PBEsol DFPT permittivity and Born charges with their ground state (22 atoms, 48 k-points, further k-points of its own for the field's response, spin-polarised): 64 s on 16 vCPUs (AMD EPYC).", "phonopy, phonon spectrum and thermal properties from given force constants (22 atoms): 11 s on 4 vCPUs (AMD EPYC).", "phonopy, phonon density of states from given force constants (22 atoms): 5 s on 4 vCPUs (AMD EPYC).", "phonopy, phonon dispersion from given force constants (22 atoms): 2 s on 4 vCPUs (AMD EPYC).", "Together these used 151 vCPU-hours."]}}